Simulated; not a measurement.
{"formula": "EuAuIn4", "space_group": "Cmcm", "property": "optical response and colour of a metal", "method": {"name": "r²SCAN", "program": "dft", "known_error": "In our tests on 21 metals, its reflectance near 633 nm missed the measured one by 4 percentage points in the median, but by 19 to 28 in copper, TiN and AuAl₂, and in an earlier test by 38 in VN."}, "notes": ["The spectrum is that of independent particles, without local fields or spin–orbit coupling. The free electrons' damping isn't calculated, but taken as 0.1 eV. The transitions between bands are smeared by 0.1 eV, and their lifetimes, which would smooth peaks and dips, are left out.", "A reflectance is a flat surface's at normal incidence, and the colour is that of its mirror reflection in daylight. They and ε are means over polarisations. The film is free-standing and has that mean ε, and the sunlight is AM1.5G. The sphere is far smaller than the wavelength, and a value for a range is a mean over photon energy.", "These are the figures of the magnetic order that is given, and can change much with that order. The plasma energy and colour can be far off if the moments are false. r²SCAN misplaces the f levels of Eu, so the transitions from or to them are unreliable.", "The lowest plasmon is taken as the first energy at which ε₁ rises through zero with an ε₂ under 2, or under 5 if that zero is sharp. The strongest peak of energy loss can lie far higher. Over 8 eV ε₁ often grazes zero, so the plasmon can be many eV wide, and another zero could have counted. Its energy hasn't been tested against measurement.", "The remaining notes are on the crystal's structure and ground state.", "r²SCAN puts Eu's filled 4f levels too high, which narrows the gap of a compound of divalent Eu or closes it, and its volume can be 5% too small.", "r²SCAN can choose the wrong magnetic order in a metal."], "structure": {"cell": {"a": 4.609, "b": 17.122, "c": 7.577}, "sites": [["Eu", "4c", 0, 0.3758, 0.25], ["Au", "4c", 0, 0.7252, 0.25], ["In", "4a", 0, 0, 0], ["In", "4c", 0, 0.5632, 0.25], ["In", "8f", 0, 0.1792, 0.0485]], "relaxed_in": "r²SCAN", "starting_structure": "a measured one from the Crystallography Open Database"}, "values": {"unscreened_plasma_energy_of_free_electrons_eV": 4.04, "least_unscreened_plasma_energy_over_polarisations_eV": 3.61, "polarisation_of_plasmon_and_onset": "along a", "lowest_plasmon_eV": 11.49, "interband_onset_eV": null, "reflectance_percent": {"450 nm": 66, "550 nm": 68, "633 nm": 69, "650 nm": 70}, "permittivity_at_633_nm": {"ε1": -14, "ε2": 26}, "interband_ε2": {"0.5 eV": 98, "0.75 eV": 69, "1 eV": 49, "1.25 eV": 42, "1.5 eV": 38, "2 eV": 25, "3 eV": 12, "5 eV": 3.5}, "plasmonic_quality_−ε1/ε2_at_633_nm": 0.55, "colour_CIELAB": {"L*": 86, "a*": 1, "b*": 1, "C*": 2}, "sunlight_absorbed_by_an_opaque_piece_percent": 30, "daylight_through_a_10_nm_film_percent": 18, "width_of_hyperbolic_range_eV": 0.0, "absorption_of_a_small_sphere_in_water_um2_per_um3": {"400 to 700 nm": 13, "700 to 1350 nm": 3.4}, "mean_interband_ε2_from_800_to_2500_nm": 56}, "ground_state": {"method": "r²SCAN", "program": "dft", "energy_above_hull_meV_per_atom": 0, "magnetic_order": "antiferromagnetic"}, "notes_on_the_results": {"notes": ["The free electrons' plasma energy is 4.04 eV (4.4 along a, 3.6 along b and 4.0 along c). The plasmon is given for light polarised along a, where the crystal conducts best. With the transitions between bands, the lowest plasmon lies at 11.49 eV, where that polarisation's ε₁ rises through zero and ε₂, with the free electrons' part, is 0.50.", "For light polarised along a, the ε₂ of the transitions between bands is already over 1 at 0.3 eV, the lowest energy that is looked at, so no onset is given. A clear window, in which it stays under 1 just above the plasmon, is looked for only where the plasmon lies under 5 eV.", "At 633 nm, depending on the polarisation, it reflects 67% along a, 72% along b and 69% along c, a contrast of 5 points.", "The absorption of a small sphere of it in water has no strong, clear peak between 0.5 and 5 eV, but rises to 139 μm² per μm³ by 5 eV. The sphere's plasmon needs ε₁ near −3.5 and a small ε₂."]}, "run_times": {"this_property": ["r²SCAN single point with independent-particle optics (24 atoms, 192 k-points, 213 empty bands, spin-polarised): 5.2 h on 32 vCPUs (AMD EPYC)."]}}